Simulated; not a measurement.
{"formula": "Sr2InNpO6", "space_group": "P2_1/c", "property": "magnetic ground state among collinear orders", "method": {"name": "r²SCAN+U (U = 1 eV on Np)", "program": "dft", "known_error": "Our tests don't give its error for the magnetic order of a compound of Np or Pu, and it can choose the wrong order, or give one to a crystal that really has none."}, "notes": ["The moments are spins alone, and a site's is that within a sphere whose radius is about 0.4 of its atom's shortest bond.", "A label such as O2 counts that element's sites, in the structure's order.", "The values with spin–orbit coupling rest on a further run, with no atom moved and the spins started along c. All the others leave it out. A small change in an actinide's spin doesn't show that the coupling matters little.", "The moments on neptunium are the spins alone, without the orbital moment, which opposes the spin and is usually as large or larger. The real moments on neptunium, and their order, may be quite different, or they may vanish.", "With spin–orbit coupling a gap in r²SCAN+U is usually too narrow, so it needn't be nearer the real one than the gap without."], "caution": "Some of these results are doubtful; see the notes after them.", "values": {"magnetic_order": "antiferromagnetic", "kind_of_order_is_decided_in_this_method": false, "net_moment_μB_per_formula_unit": 0.0, "site_moments_μB": {"Np": [1.83, -1.83], "O2": [0.03, -0.03], "O3": [0.04, -0.04]}, "with_spin_orbit": {"sizes_of_spin_moments_μB": {"Np": 1.71}}, "without_it_on_the_same_k_points": {"sizes_of_spin_moments_μB": {"Np": 1.83}}, "list_of_orders": [{"order": "the ground state's order (spins opposed in 3/5 of the Np–Np pairs at 5.90 Å and none at 5.96 Å)", "energy_meV_per_magnetic_atom": -0.5}, {"order": "parallel spins", "energy_meV_per_magnetic_atom": 0}, {"order": "spins opposed in 3/5 of the Np–Np pairs at 5.90 Å and all at 5.96 Å", "energy_meV_per_magnetic_atom": 0.3}, {"order": "spins opposed in 2/5 of the Np–Np pairs at 5.90 Å and all at 5.96 Å", "energy_meV_per_magnetic_atom": 0.3}]}, "structure": {"cell": {"a": 5.896, "b": 5.959, "c": 10.191, "beta": 125.24}, "sites": [["Sr", "4e", 0.2383, 0.0403, 0.7484], ["In", "2a", 0, 0, 0], ["Np", "2d", 0.5, 0, 0.5], ["O", "4e", 0.1618, 0.2066, 0.4548], ["O", "4e", 0.2445, 0.712, 0.4517], ["O", "4e", 0.344, 0.0292, 0.2539]], "relaxed_in": "r²SCAN+U (U = 1 eV on Np)", "starting_structure": "a calculated one from the Alexandria database"}, "ground_state": {"method": "r²SCAN+U", "program": "dft", "energy_above_hull_meV_per_atom": 10}, "notes_on_the_results": {"notes": ["By their coarse meshes of k-points, the list's energies can be several meV off.", "The lowest orders that were compared lie within 1 meV per magnetic atom of each other, so in this method the crystal would order only below about 10 K, if at all, unless other pairs of spins couple more strongly.", "The magnetic order is undecided, since the lowest states are too close to rank with confidence. One of them has a net moment of 2.0 μB per formula unit, and the values are for another. Spins are opposed in 3/5 of the Np–Np pairs at 5.90 Å and in none at 5.96 Å. The spins form alternating (100) layers, 4.8 Å apart.", "This is the lowest state found from nine collinear starts. The list's distances and energies, per Np, are from rougher runs with fewer k-points, on the structure relaxed from parallel spins. With the full k-points, and relaxed only where that promised a gain, this state lies 0.5 meV per Np below parallel spins. Relaxing this order promised next to no gain, so its structure is the one to which the parallel start relaxed. The gap depends on the order: in r²SCAN+U and on the same k-points, another state, with a net moment of 2.0 μB per formula unit, has a gap that is 0.23 eV narrower. In the rougher runs, an opposed order at +0.3 meV per Np has a gap in r²SCAN+U that is 0.31 eV wider than parallel spins'. The list leaves out further states, from +0.4 up.", "The electrons with a U may settle in several states, and this is the lowest that a search found in this cell.", "The ground state's band edges weren't searched for again with spin–orbit coupling, so its gap with that may be too wide."]}}